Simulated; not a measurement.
{"formula": "InF2", "space_group": "C2/c", "property": "dielectric response", "method": {"name": "r²SCAN perturbation theory, at 0 K", "program": "dft", "known_error": "In our tests against measurements, in r²SCAN, electronic permittivities of main-group and closed-shell compounds were typically 4% too high (65 crystals), and static ones under 20 were 4% off (85, mostly measured at room temperature)."}, "notes": ["In our tests on crystals that have gaps under 1.5 eV and no Pb or Bi, the electronic permittivity was up to 40% off.", "The indices and the reflectance, at normal incidence, hold well below the gap and above the vibrations, and the polarisability is by Clausius and Mossotti's relation. A single permittivity is a mean over directions, and the single index and the reflectance follow from the mean electronic permittivity. The principal indices are listed lowest first, and the birefringence is their spread.", "Tensors have x along a and y in the plane of a and b, and a Born tensor is that of the atom at its site's listed position, with a row for each direction of the field. An element's sites are numbered in the structure's order.", "The listed frequencies are harmonic, at Γ and transverse, with each degenerate set given once. Stability away from Γ wasn't calculated.", "The remaining notes are on the crystal's structure and ground state.", "The gap of a halide in r²SCAN is typically 25 to 35% too narrow, by our tests."], "caution": "Some of these results are doubtful; see the notes after them.", "values": {"static_permittivity": 15.2, "electronic_permittivity": 3.28, "ionic_permittivity": 11.9, "refractive_index": 1.81, "principal_refractive_indices": [1.775, 1.808, 1.848], "birefringence": 0.073, "reflectance_below_the_gap": 0.083, "electronic_polarisability_Å3_per_formula_unit": 5.1, "static_permittivity_tensor": [[13.5, 0, -5.5], [0, 11.4, 0], [-5.5, 0, 20.6]], "electronic_permittivity_tensor": [[3.2, 0, -0.1], [0, 3.27, 0], [-0.1, 0, 3.36]], "born_charges_e": [{"site": "In1", "mean": 3.49, "tensor": [[3.81, 0.04, 0.03], [-0.01, 3.33, 0.29], [-0.03, 0.03, 3.34]]}, {"site": "In2", "mean": 1.84, "tensor": [[1.67, 0, -0.13], [0, 2.11, 0], [-0.12, 0, 1.72]]}, {"site": "F1", "mean": -1.39, "tensor": [[-1.59, 0.29, 0.06], [0.36, -1.46, 0.46], [0.06, 0.57, -1.13]]}, {"site": "F2", "mean": -1.27, "tensor": [[-1.15, 0.09, -0.01], [0.12, -1.25, -0.41], [0.02, -0.44, -1.41]]}], "infrared_active_frequencies_cm-1": [39, 67, 88, 101, 113, 131, 136, 141, 167, 173, 188, 223, 293, 294, 439, 443, 473, 476], "permittivity_that_each_adds": [4.08, 0.58, 1.86, 0.09, 1.43, 0.19, 0.3, 0.41, 0.99, 0.88, 0.03, 0.08, 0.05, 0.34, 0.24, 0.09, 0.15, 0.11], "other_optical_frequencies_cm-1": [52, 77, 81, 108, 126, 135, 137, 183, 199, 235, 259, 351, 392, 435, 539], "highest_polar_longitudinal_frequency_cm-1": 518}, "structure": {"cell": {"a": 13.382, "b": 5.287, "c": 5.829, "beta": 106.36}, "sites": [["In", "4c", 0.25, 0.25, 0], ["In", "4e", 0, 0.2457, 0.25], ["F", "8f", 0.1045, 0.405, 0.9522], ["F", "8f", 0.2037, 0.0633, 0.6682]], "relaxed_in": "r²SCAN", "starting_structure": "a calculated one from the Alexandria database"}, "ground_state": {"method": "r²SCAN", "program": "dft", "energy_above_hull_meV_per_atom": 0, "magnetic_order": "none"}, "notes_on_the_results": {"notes": ["The least direct gap is only 1.37 eV in r²SCAN, whose gaps are usually too narrow, so the electronic permittivity and the figures that grow with it may be too large. In our tests r²SCAN's ε∞ was 7% above measurement in GaAs, but 29% in Cu₂O, whose band edge has d states.", "Of the 11.9 that the ions add to the mean permittivity, 4.08 comes from the vibration at 39 cm⁻¹ (kinetic energy 84% In and 16% F), 1.86 from that at 88 cm⁻¹ (61% In and 39% F) and 1.43 from that at 113 cm⁻¹ (73% F and 27% In). The polar vibrations' mean frequency, weighted by what each adds and taken over inverse squares, is 60 cm⁻¹.", "The lowest optical vibration's kinetic energy is 84% In and 16% F, and the highest one's 100% F.", "The structure's symmetry forbids piezoelectricity."]}, "run_times": {"this_property": ["r²SCAN DFPT Γ-point phonons, permittivity and Born charges with their ground state (12 atoms, 120 k-points, further k-points of its own for the field's response): 67 s on 16 vCPUs (AMD EPYC)."]}}